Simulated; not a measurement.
{"formula": "ScPaI6", "space_group": "C2/m", "property": "relaxed structure and formation energy", "method": {"name": "r²SCAN+rVV10", "program": "dft", "known_error": "On compounds of Pa to Cm in our tests, with or without rVV10, it missed over 50 measured formation enthalpies by 0.07 to 0.08 eV per atom and 147 volumes by 2.2% on average. Its competing phases and elements may have used any of our builds. Put on one zero, their energies agreed within 0.13 meV per atom in nine of ten, but about one magnetic run in fifty ended in another state."}, "notes": ["The values with spin–orbit coupling rest on a further run, with no atom moved and the spins started along c. All the others leave it out. With Pa to Cm we haven't tested the coupling's effect on the formation energy against measurement, and it can differ much between functionals and between programs.", "The hull is built from a list of measured and predicted phases of these elements, in the same method. Most of those were relaxed by a learned potential and then loosely by DFT, which in a few left the potential's cell as it was.", "In our tests the cohesive energies of 22 transition metals missed by 0.4 eV per atom on average, and a compound carries its elements' errors in proportion.", "In our tests the cohesive energies of Th to Cm missed by up to 1 eV per atom.", "A label such as I1 counts that element's sites, in the structure's order.", "Our list of phases has no other structure of this formula, so none was compared.", "Few compounds of Pa have been made, so a missing competing phase is likelier than usual.", "A partly filled 5f shell has several states in r²SCAN, and a calculation can end in one that is up to 0.1 eV per atom above the lowest, with another gap and another ranking of the magnetic orders.", "The moments on protactinium are the spins alone, without the orbital moment, which opposes the spin and is usually as large or larger. The real moments on protactinium, and their order, may be quite different, or they may vanish.", "Protactinium has no stable isotope, so this crystal is radioactive.", "Its gap is called direct or indirect in the zone of the magnetic cell, which is twice as large as the crystal's primitive cell and folds its bands. r²SCAN puts the filled 5f levels of protactinium too high and the empty ones too low, so the real gap may be much wider than r²SCAN's, as it was by 1.5 to 2 eV in our tests of three dioxides.", "r²SCAN+rVV10 can choose the wrong magnetic order, or give one to a crystal that really has none."], "caution": "Some of these results are doubtful; see the notes after them.", "structure": {"cell": {"a": 7.313, "b": 12.921, "c": 7.308, "beta": 110.32}, "sites": [["Sc", "2a", 0, 0, 0], ["Pa", "2d", 0, 0.5, 0.5], ["I", "4i", 0.2471, 0, 0.7565], ["I", "8j", 0.2356, 0.1656, 0.2397]], "relaxed_in": "r²SCAN+rVV10", "before_relaxation": {"source": "a calculated one from the Alexandria database", "space_group": "C2/m", "cell": {"a": 7.343, "b": 14.574, "c": 7.343, "beta": 109.85}, "sites": [["Sc", "2a", 0, 0, 0], ["Pa", "2d", 0, 0.5, 0.5], ["I", "4i", 0.2447, 0, 0.7543], ["I", "8j", 0.2386, 0.1472, 0.2381]]}}, "values": {"formation_energy_eV_per_atom": -1.206, "energy_above_hull_meV_per_atom": 71, "cohesive_energy_eV_per_atom": 3.68, "band_gap_eV": 0.42, "gap_is_direct": false, "least_direct_gap_eV": 0.43, "density_g_per_cm3": 5.32, "volume_Å3_per_atom": 40.48, "magnetic_order": "antiferromagnetic", "kind_of_order_is_decided_in_this_method": false, "net_moment_μB_per_formula_unit": 0.0, "formation_energy_with_spin_orbit_eV_per_atom": -1.185, "band_gap_with_spin_orbit_eV": 0.45, "dimensions_of_bonding": 2, "is_polar": false, "nearest_neighbours_Å": {"Sc–I": 2.92, "Pa–I": 3.06}, "neighbours": {"Sc": "6 I (4 at 2.92 and 2 at 2.94 Å) [ScI₆ octahedron, angles 86 to 94°]", "Pa": "6 I at 3.06 Å [PaI₆ octahedron]", "I1": "1 Sc at 2.94 Å and 1 Pa at 3.06 Å", "I2": "1 Sc at 2.92 Å and 1 Pa at 3.06 Å"}, "lowest_mixture_of_other_formulas": [{"formula": "PaI3", "space_group": "Cmcm", "share_of_atoms": 0.5, "formation_energy_eV_per_atom": -1.118, "structure_is_by_analogy": true}, {"formula": "ScI3", "space_group": "R-3", "share_of_atoms": 0.5, "formation_energy_eV_per_atom": -1.437, "structure_is_by_analogy": true}], "energy_above_that_mixture_meV_per_atom": 71}, "notes_on_the_results": {"notes": ["DFT reaches this structure both by itself and after a learned potential has taken the relaxation's first steps. No distortion of lower symmetry was looked for, except any that an order of spins or orbitals brings, so the crystal may be unstable against one.", "Through its 6 I, Sc shares edges with 2 Pa, and corners with 2 Pa. Through its 6 I, Pa shares edges with 2 Sc, and corners with 2 Sc.", "The strongest bonds, judged by their lengths, form layers, and the shortest contact between those is I–I at 4.19 Å.", "The formation energy is relative to hcp Sc (ferromagnetic in r²SCAN+rVV10, unlike the real metal; the moments lower that metal by about 40 meV per Sc atom), tetragonal Pa and solid I₂.", "The magnetic order is undecided, since the lowest states are too close to rank with confidence.", "The gap depends on the order: in r²SCAN+rVV10 and on the same k-points, another state, with a net moment of 2.0 μB per formula unit, has a gap that is 0.09 eV narrower.", "Spin–orbit coupling changes the gap by at most a third, and on average narrows the direct gaps by under a third of the least one, so the bands are taken not to be inverted by it."]}, "run_times": {"relaxation_and_ground_state": ["The learned potential PET-MAD, first guess at the structure, which DFT may not use (8 atoms): 14 s on 4 vCPUs (AMD EPYC).", "r²SCAN+rVV10 single point, 7 runs (8 atoms, spin-polarised): from 58 s (36 k-points, light settings) to 1.7 min (36 k-points) on 4 vCPUs (Intel Xeon), summing to 8.6 min.", "r²SCAN+rVV10 single point, 7 runs (spin-polarised): from 21 s (8 atoms, 4×4×4 k-mesh, light settings) to 90 s (8 atoms, 192 k-points) on 16 vCPUs (Intel Xeon), summing to 5.5 min.", "r²SCAN+rVV10 relaxation, 6 runs (spin-polarised): from 56 s (8 atoms, 36 k-points, 2 steps) to 3.4 min (16 atoms, 60 k-points, 2 steps) on 16 vCPUs (Intel Xeon), summing to 12 min.", "r²SCAN+rVV10 single point, 2 runs (8 atoms, light settings): 15 s (36 k-points) and 32 s (40 k-points, spin-polarised) on 4 vCPUs (Intel Xeon).", "r²SCAN+rVV10 single point, 6 runs (16 atoms, spin-polarised, light settings): from 11 s (18 k-points) to 28 s (20 k-points) on 16 vCPUs (Intel Xeon), summing to 2.1 min.", "r²SCAN+rVV10 single point with band energies, 3 runs (16 atoms, 60 k-points, spin-polarised): from 86 s (bands at 30 k-points) to 2.9 min (bands at 90 k-points) on 16 vCPUs (Intel Xeon), summing to 5.9 min.", "r²SCAN+rVV10 single point with band energies (16 atoms, 18 k-points, bands at 11 k-points, spin-polarised): 25 s on 16 vCPUs (Intel Xeon).", "r²SCAN+rVV10+SOC single point with band energies, 2 runs (16 atoms, 18 k-points): 79 s (with a search for the band edges over many further k-points) and 1.7 min (bands at 11 k-points) on 16 vCPUs (Intel Xeon).", "Together these used 8.4 vCPU-hours."]}}